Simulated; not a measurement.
{"step": "Co(acac)3* → Co(CH3C(O)CHC(CH2)O)(acac)2* + H*", "covered_by": "CH3*, 4 in the cell, or 2.6 a nm²", "abbreviations": {"acac": "acetylacetonate, C5H7O2"}, "face": "CoSi(100)", "about": "Part of a network of reactions for the thermal atomic layer deposition of CoSi on itself. The slab was cut from the crystal at rev-vdW-DF2's lattice (a = 4.419 Å), and is 7.5 Å thick, with its lowest 50% of atoms held and Co and Si outermost. In rev-vdW-DF2 it had the lowest surface energy, by only 1 to 3%, of 29 endings of 6 low-index faces that aren't polar, each in its smallest cell, at chemical potentials midway between those of the film's equilibria with its two neighbouring solids. In rev-vdW-DF2's tests of this slab with Cl, CO and an adatom, a finer k-mesh than the energies' moved an energy of adsorption by up to 0.008 eV (0.5%), a wider cell (where the site was the same) by 0.005 eV (0.3%), and more held layers by 0.01 eV (0.7%), where the percentages are of those energies' mean size. The clean slab has no moment in rev-vdW-DF2, but r²SCAN+rVV10 has a magnetic state that is 20 meV an atom lower, which isn't used.", "method": "Plane-wave PAW DFT in our DFT code. rev-vdW-DF2 made the structures and vibrations, from starts that learned potentials proposed, and r²SCAN+rVV10, optB88-vdW and RPBE are single points on those structures. optB88-vdW is close kin to rev-vdW-DF2, so their agreement shows little. RPBE has no dispersion, so it binds large fragments too weakly, to the slab and to each other. A star marks what is adsorbed. Energies are electronic, with no zero-point energy unless they say so. PET-MAD ran with D3 dispersion. The slab is Co64Si64, with its lowest 64 atoms held, in a cell of 1.56 nm² by 27.5 Å, with a dipole correction. Its k-mesh is 2×2 shifted for structures and 2×2 shifted for energies, which are extrapolated from a Gaussian smearing of 0.2 eV. Each energy had a search for lower electronic states. rev-vdW-DF2's also tested for a magnet, and the other methods have spin only where it found one. In a bond or a structure the slab's atoms are marked (s) and the layer's (l), and z is from the slab's highest atom under the layer alone. Atoms count as bonded within 1.22 times the sum of their covalent radii plus 0.1 Å, and hollows of different stacking aren't told apart. Wavenumbers are with the slab held still, so by the reduced mass the stretch of a bond to one of its atoms is too low, by up to about half where that atom is much the lighter. The layer is held still too, so the stretch of a heavy atom's bond to one of its light atoms can be several times too low. The layer's copies are spectators, and whatever the equation names is added to them. Every structure has that same count, which stay whole on the slab but are arranged anew, and its energy is taken against the layer alone, as its own search arranged it, which needn't be the lowest way. What is added can squeeze the spectators into the rest of a small cell, which can cost more than on a wide face at this coverage. Only a metal atom that is added, bare or in a complex, may bond to spectators, and not if one of its ligands is their like. Any other bond to one counts as another species, and so as another step. Whether such a layer would form, or last at a process's temperature, isn't tested here. Each reactant and product is at its lowest found, in a cell of its own with the whole layer. But Co(acac)3* was sought by landing the free molecule, so a lower form may lie behind a barrier. A path may pass through such a form, and the values still count from the given one.", "the_layer_alone_in_rev-vdW-DF2": {"copies_by_their_bonds": {"C to 1 Co and 1 Si; H to 1 Co": 4}}, "search": "The learned potential PET-MAD began 18 scans and 40 guesses with the bonds half made, tried tops in 64 further arrangements of the spectators, and refined the lowest. DFT tried 3 of its lowest paths, and a lower one may exist. Moves between sites, of the spectators too, are taken to be faster than the step.", "known_errors": ["Against 15 barriers of small molecules on Ru, Rh, Ir and NiAl, derived from measurements (three are those of functionals that match molecular beams, one of them RPBE), the mean absolute error was 0.41 eV (46% of the mean size) in rev-vdW-DF2, 0.50 (55%) in r²SCAN+rVV10, 0.35 (39%) in optB88-vdW and 0.16 (18%) in RPBE. On average rev-vdW-DF2 put the 7 from the gas 0.56 eV (77%) too low, the 5 splittings on the surface 0.29 eV (31%) too low and the 3 recombinations 0.28 eV (22%) too high. In rev-vdW-DF2, 29 differences between them of over 0.2 eV (0.87 on average) were 58% off, and 86% had the right sign. So rev-vdW-DF2 missed our pass mark (0.2 eV and 25%, with differences under 50% off and 85% right in sign). RPBE met it. Trends between faces are barely tested. No measured case had a halogen, a precursor or a large ligand, or was on Mo or a silicide.", "In all 26 whole reactions that were checked against tabulated enthalpies (of metal halides, carbonyls and RuO₄), all four methods put the way from the gaseous precursor to the film too far uphill, by a mean 1.6 to 1.9 eV a molecule (47% to 57% of the mean size). Their spread doesn't show this error, and how it's shared among the steps is unknown.", "That check is of clean faces. Among spectators only two values were checked, water's binding among O on Ru and CO's barrier to burning among O on Rh (with 0.44 of a layer, against the measured 0.5), and the mean absolute error was 0.18 eV (20% of the mean size) in rev-vdW-DF2, 0.33 (37%) in r²SCAN+rVV10, 0.18 (21%) in optB88-vdW and 0.27 (30%) in RPBE. These are too few for a pass.", "A lower arrangement may exist. A fragment that is no step's reactant has seldom had such a start.", "Of 161 random states and tops on covered faces, a search twice as long from another seed found one lower by over 0.1 eV for 29 (18%), by 1.12 eV at most, and only a higher one for 25. It found one for 1 of the 2 that had none.", "In 14 random cases with no spin in the narrower cells, VASP's r²SCAN+rVV10 gave the saddles' heights over their two ends within 0.008 eV of this program's on average (1.0% of their mean size), and 0.04 eV at worst."], "outcome": "The top is a saddle that was converged on DFT's forces, with a negative curvature along its mode. DFT relaxations from its two sides gave the structures before and after it. Those could stop at 0.05 eV/Å, so either may be a shelf and no true minimum.", "top_above_the_reactants_eV": {"covered": {"rev-vdW-DF2": 0.64, "r²SCAN+rVV10": 0.54, "optB88-vdW": 0.77, "RPBE": 1.0, "range": "0.46 eV, 62% of their mean size (0.23 eV without RPBE)"}, "clean": {"rev-vdW-DF2": 0.73, "r²SCAN+rVV10": 0.72, "optB88-vdW": 0.82, "RPBE": 1.01}}, "top_above_the_free_molecule_eV": {"covered": {"rev-vdW-DF2": -1.2, "r²SCAN+rVV10": -1.6, "optB88-vdW": -1.32, "RPBE": 2.41, "range": "4.01 eV, 246% of their mean size (0.40 eV without RPBE)", "signs": "differ, but only by RPBE's"}, "clean": {"rev-vdW-DF2": -1.43, "r²SCAN+rVV10": -1.83, "optB88-vdW": -1.5, "RPBE": 1.8}}, "rise_of_the_top_from_the_clean_face_eV": {"rev-vdW-DF2": 0.24, "r²SCAN+rVV10": 0.22, "optB88-vdW": 0.18, "RPBE": 0.61, "range": "0.43 eV, 138% of their mean size (0.06 eV without RPBE)", "signs": "agree"}, "rates": {"about": "By transition-state theory, at kT/h over the highest in free energy of the top and the two sides, with no tunnelling, diffusion or count of equivalent paths. Where two fragments meet, a constant is per site, and is to be multiplied by both coverages. The adsorbate's atoms vibrate harmonically on a rigid slab, with imaginary modes and those under 50 cm⁻¹ raised to that, which understates the entropy of what is loosely bound. They leave out the layer's own vibrations and the entropy of its arrangements. The products apart have no energy here, so no rise to them is counted.", "°C": [200, 300, 400], "forward": {"rev-vdW-DF2_zero_point_change_to_the_top_eV": -0.11, "rev-vdW-DF2_prefactor_over_the_top_at_300_°C_per_s": "7.6e+11", "log10_rate_constant_per_s": {"rev-vdW-DF2": [6.2, 7.2, 7.9], "r²SCAN+rVV10": [7.2, 8.1, 8.7], "optB88-vdW": [4.8, 6.0, 6.9], "RPBE": [2.4, 4.1, 5.3], "range": [4.8, 4.0, 3.4], "range_without_RPBE": [2.4, 2.1, 1.8]}}, "from_the_gas": {"about": "Of an ideal gas that is trapped at every collision, and then either leaves or takes this step, on 15 sites a nm². It assumes a free way to where the path begins, which may be a ready hole in the layer, so the real chance may be orders of magnitude lower.", "collisions_per_site_and_s_at_10_Pa": [4300.0, 3900.0, 3600.0], "log10_chance_per_collision_if_the_way_in_is_free": {"rev-vdW-DF2": [0.0, 0.0, -0.2], "r²SCAN+rVV10": [0.0, 0.0, 0.0], "optB88-vdW": [0.0, 0.0, 0.0], "RPBE": [-34.1, -29.8, -26.7], "range": [34.1, 29.8, 26.7], "range_without_RPBE": [0.0, 0.0, 0.2]}}}, "in_rev-vdW-DF2": {"apart": {"Co(acac)3*": "C to 1 Co (×2); O to 1 Si; O to 1 Co"}, "along_the_path": {"before": {"eV_against_the_top_on_the_structures_mesh": -0.59, "parting_C16–H17_Å": 1.12, "bonded": "C to 1 Co (×2); O to 1 Si; O to 1 Co"}, "top": {"eV_against_the_top_on_the_structures_mesh": 0.0, "parting_C16–H17_Å": 1.66, "bonded": "C to 1 Co (×3); O to 1 Si; H to 1 Co; O to 1 Co"}, "after": {"eV_against_the_top_on_the_structures_mesh": -0.07, "parting_C16–H17_Å": 2.11, "bonded": "C to 1 Co (×3); O to 1 Si; H to 1 Co and 1 Si; O to 1 Co"}}, "at_the_top": {"bonds_to_the_slab_Å": {"C8–Co(s)": [2.12], "C10–Co(s)": [2.04], "O15–Si(s)": [1.78], "C16–Co(s)": [2.25], "H17–Co(s)": [1.49], "O29–Co(s)": [2.02]}, "own_bonds_Å": {"C2–C6": 1.5, "Co1–O7": 1.92, "C6–O7": 1.27, "C6–C8": 1.44, "C8–C10": 1.44, "C10–C11": 1.52, "Co1–O15": 1.92, "C10–O15": 1.44, "C16–C20": 1.46, "Co1–O21": 1.9, "C20–O21": 1.29, "C20–C22": 1.44, "C22–C24": 1.38, "C24–C25": 1.5, "Co1–O29": 1.94, "C24–O29": 1.35, "C30–C34": 1.51, "Co1–O35": 1.88, "C34–O35": 1.28, "C34–C36": 1.4, "C36–C38": 1.4, "C38–C39": 1.51, "Co1–O43": 1.89, "C38–O43": 1.28}, "bader_charge_e": -1.21, "bader_charges_e": {"Co1": 1.4, "C2": -0.01, "C6": 0.78, "O7": -1.06, "C8": -0.12, "C10": 0.3, "C11": 0.02, "O15": -1.22, "C16": -0.13, "C20": 0.73, "O21": -1.05, "C22": -0.04, "C24": 0.54, "C25": 0.01, "O29": -1.06, "C30": 0.02, "C34": 0.75, "O35": -1.07, "C36": -0.05, "C38": 0.76, "C39": 0.02, "O43": -1.07}, "work_function_eV": {"the_layer_alone": 4.27, "with_it": 3.36}, "wavenumbers_cm-1": "628i 15 47 49 53 67 94 95 103 105 108 125 135 159 163 177 186 208 210 219 222 234 239 254 258 266 273 278 297 302 311 336 357 362 369 380 397 430 430 438 450 454 488 515 536 541 573 589 632 649 652 658 669 676 688 731 747 756 798 800 897 905 935 935 942 951 975 990 993 1002 1003 1008 1013 1016 1020 1036 1069 1107 1128 1177 1184 1221 1228 1271 1319 1323 1332 1344 1345 1360 1384 1393 1401 1403 1409 1412 1412 1419 1422 1422 1424 1427 1433 1457 1470 1511 1513 1555 2015 2814 2908 2937 2953 2953 2957 2974 2995 2998 3008 3009 3033 3039 3049 3050 3050 3051 3054 3082 3118", "to_the_nearest_spectators_Å": ["H9–H(l) 2.01", "H27–H(l) 2.12", "H28–H(l) 2.22"], "structure_Å": "Co1 0.00 0.00 3.10; C2 0.79 4.11 2.94; H3 1.80 3.95 3.34; H4 0.19 4.67 3.68; H5 0.85 4.74 2.03; C6 0.13 2.80 2.64; O7 0.76 1.76 3.02; C8 -1.18 2.83 2.05; H9 -1.73 3.74 2.30; C10 -1.95 1.65 1.75; C11 -3.29 1.40 2.42; H12 -3.23 0.47 2.99; H13 -4.13 1.30 1.70; H14 -3.53 2.22 3.12; O15 -1.15 0.46 1.64; C16 -1.24 -3.88 2.26; H17 -2.47 -3.53 1.20; H18 -2.13 -3.89 2.91; H19 -0.73 -4.85 2.30; C20 -0.36 -2.76 2.58; O21 -0.90 -1.68 3.02; C22 1.07 -2.90 2.50; H23 1.51 -3.89 2.61; C24 1.91 -1.81 2.34; C25 3.35 -1.83 2.77; H26 3.43 -1.14 3.62; H27 3.65 -2.84 3.10; H28 4.03 -1.49 1.98; O29 1.44 -0.60 1.96; C30 -2.50 1.21 6.22; H31 -2.40 1.23 7.31; H32 -2.69 2.23 5.85; H33 -3.38 0.60 5.95; C34 -1.27 0.65 5.55; O35 -1.33 0.64 4.28; C36 -0.19 0.19 6.32; H37 -0.26 0.26 7.40; C38 0.98 -0.33 5.75; C39 2.11 -0.79 6.63; H40 1.88 -0.67 7.70; H41 3.02 -0.21 6.39; H42 2.33 -1.85 6.42; O43 1.19 -0.46 4.50; Co(s) -1.62 2.62 -0.01; Si(s) -0.63 0.43 -0.07; Co(s) -1.55 -3.72 0.05; Co(s) 1.51 -0.58 -0.06; H(l) -3.59 4.51 2.35; H(l) 4.63 -4.01 1.62; H(l) 4.20 0.71 2.12"}}, "notes": ["In RPBE the reactant lies above the free molecule at this structure, so barriers and rates from that state mean little there."], "doubts": ["The barrier to getting through the layer from the gas has no estimate here, and may be what limits this step."], "run_times": ["a search for a fragment's layers with the learned potential PET-MAD (224 atoms): 8,632 s on 16 vCPUs (AMD EPYC).", "anneals by molecular dynamics, and relaxations with a learned potential, and not DFT (144 atoms): 130 s on one shared H100.", "relaxations with a learned potential, and not DFT (144 atoms): 1 s on one shared H100.", "rev-vdW-DF2 relaxation of a slab in our DFT code, 4 runs (144 atoms): 135 to 319 s each on 16 vCPUs (Intel Xeon).", "rev-vdW-DF2 single point on a slab in our DFT code, with a search for lower electronic states, 4 runs (144 to 187 atoms): 294 to 4,348 s each on 16 vCPUs (Intel Xeon).", "a search for a fragment's poses with the learned potential PET-MAD (171 atoms): 3,131 s on 16 vCPUs (AMD EPYC).", "a search for a step's saddles with the learned potential PET-MAD, 2 runs (171 to 187 atoms): 2,667 to 2,894 s each on 16 vCPUs (AMD EPYC).", "a search for a fragment's poses among spectators with the learned potential PET-MAD (187 atoms): 2,082 s on 16 vCPUs (Intel Xeon).", "rev-vdW-DF2 search for a saddle and its ends in our DFT code, with the learned potential PET-MAD choosing the steps (187 atoms): 6,002 s on 16 vCPUs (Intel Xeon).", "r²SCAN+rVV10 single point on a slab in our DFT code, with a search for lower electronic states, 2 runs (144 to 187 atoms): 265 to 355 s each on 16 vCPUs (AMD EPYC, Intel Xeon).", "optB88-vdW single point on a slab in our DFT code, with a search for lower electronic states, 2 runs (144 to 187 atoms): 128 to 138 s each on 16 vCPUs (Intel Xeon).", "RPBE single point on a slab in our DFT code, with a search for lower electronic states, 2 runs (144 to 187 atoms): 58 to 69 s each on 16 vCPUs (AMD EPYC, Intel Xeon).", "rev-vdW-DF2 force constants of an adsorbate by finite differences in our DFT code, 8 runs (187 atoms): 1,190 to 4,252 s each on 16 vCPUs (AMD EPYC, Intel Xeon)."]}